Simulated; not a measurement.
{"formula": "ZnIn2S4", "space_group": "P-3m1", "property": "electric field gradients and quadrupole couplings", "method": {"name": "r²SCAN+rVV10", "program": "dft", "known_error": "In our tests on 74 crystals, 83 quadrupole couplings of various elements lay typically 10% from the measured ones, and within 25% four times in five, though small ones can be far off."}, "notes": ["The gradients are for atoms at rest. Vzz is the tensor's principal value of largest size. A coupling is the size of eQVzz/h, for the isotope's tabulated quadrupole moment Q (Stone, IAEA, INDC(NDS)-0833, 2021). A site's number counts its element's sites in the structure's order.", "Spin–orbit coupling is left out, which can move the gradients at and beside In. In our tests it moved some heavy elements' by next to nothing, and Bi's in Bi₂Se₃ by over half."], "caution": "The crystal's structure or ground state is in some doubt; see the notes after the results.", "values": {"sites": {"Zn": {"Vzz_1e21_V_per_m2": 5.22, "asymmetry": 0.0, "isotope": "67Zn", "quadrupole_coupling_size_MHz": 15.4, "highest_NQR_line_MHz": 4.62}, "In1": {"Vzz_1e21_V_per_m2": 8.35, "asymmetry": 0.0, "Vzz_axis": "along c", "isotope": "115In", "quadrupole_coupling_size_MHz": 156, "highest_NQR_line_MHz": 26.0}, "In2": {"Vzz_1e21_V_per_m2": -10.2, "asymmetry": 0.0, "Vzz_axis": "along c (towards a neighbouring S)", "isotope": "115In", "quadrupole_coupling_size_MHz": 191, "highest_NQR_line_MHz": 31.9}, "S1": {"Vzz_1e21_V_per_m2": -5.66, "asymmetry": 0.0, "isotope": "33S", "quadrupole_coupling_size_MHz": 9.5, "highest_NQR_line_MHz": 4.75}, "S2": {"Vzz_1e21_V_per_m2": -5.41, "asymmetry": 0.0, "isotope": "33S", "quadrupole_coupling_size_MHz": 9.08, "highest_NQR_line_MHz": 4.54}, "S3": {"Vzz_1e21_V_per_m2": 11.6, "asymmetry": 0.0, "isotope": "33S", "quadrupole_coupling_size_MHz": 19.4, "highest_NQR_line_MHz": 9.72}, "S4": {"Vzz_1e21_V_per_m2": -4.39, "asymmetry": 0.0, "isotope": "33S", "quadrupole_coupling_size_MHz": 7.37, "highest_NQR_line_MHz": 3.69}}}, "structure": {"cell": {"a": 3.883, "c": 24.777}, "sites": [["Zn", "2d", "1/3", "2/3", 0.0421], ["In", "2c", 0, 0, 0.2316], ["In", "2d", "1/3", "2/3", 0.6068], ["S", "2d", "1/3", "2/3", 0.1836], ["S", "2d", "1/3", "2/3", 0.4388], ["S", "2d", "1/3", "2/3", 0.703], ["S", "2d", "1/3", "2/3", 0.9384]], "relaxed_in": "r²SCAN+rVV10", "starting_structure": "a calculated one from the Materials Project"}, "ground_state": {"method": "r²SCAN+rVV10", "program": "dft", "energy_above_hull_meV_per_atom": 83, "magnetic_order": "none"}, "notes_on_the_results": {"notes": ["By Löwdin's projections, In1's p orbital along the axis of Vzz holds 0.49 electrons, and the two across it 0.52 each on average; In2's p orbital along the axis of Vzz holds 0.55 electrons, and the two across it 0.48 each on average. These counts move charge from anions to cations, so they compare only between sites with like neighbours, and to about 0.03 electron. In our tests an imbalance of under 0.2 electron followed the gradient poorly.", "The remaining notes are on the crystal's structure and ground state.", "The crystal's relaxation moved far from the starting structure.", "The crystal lies 83 meV per atom above another structure of this formula, one from the Materials Project in space group Fd-3m.", "At its size, the gap in r²SCAN+rVV10 is typically 20 to 40% too narrow, by our tests, and can be under half the real one."]}, "run_times": {"this_property": ["r²SCAN+rVV10 single point with electric field gradients (14 atoms, 144 k-points): 20 s on 4 vCPUs (AMD EPYC).", "r²SCAN+rVV10 single point (14 atoms, 144 k-points): 21 s on 4 vCPUs (AMD EPYC).", "Together these used 2.7 vCPU-minutes."]}}